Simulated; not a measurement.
{"formula": "Ta2Fe3Ru", "space_group": "P6_3/mmc", "property": "magnetic moments under pressure", "method": {"name": "r²SCAN, from cells of slightly less and more volume with the shape and atoms relaxed, at 0 K", "program": "dft", "known_error": "In our tests of r²SCAN on three strongly magnetic metals, the net moment's fall with pressure was within 12% of the measured one in two of them, but three times too small in YFe₂, and in 29 crystals whose d ln m/d ln V was 1 or more, another meta-GGA found no magnetic order in half, and typically differed by a factor of two in the rest."}, "notes": ["The values leave out spin–orbit coupling.", "The remaining notes are on the crystal's structure and ground state.", "r²SCAN puts the magnetic metals Cr, Fe and Co too low in energy beside many of their compounds, so one that has been made can seem unstable, most of all where that element is among its competing phases.", "r²SCAN can give a metal moments that are too large, or that the real one lacks, and can choose the wrong order."], "values": {"log_moment_slope_with_log_volume": 1.71, "hydrostatic_bulk_modulus_GPa": 198}, "structure": {"cell": {"a": 4.875, "c": 8.124}, "sites": [["Ta", "4f", "1/3", "2/3", 0.06], ["Fe", "6h", 0.8276, 0.6552, 0.25], ["Ru", "2a", 0, 0, 0]], "relaxed_in": "r²SCAN", "starting_structure": "a calculated one from the Alexandria database"}, "ground_state": {"method": "r²SCAN", "program": "dft", "energy_above_hull_meV_per_atom": 55, "magnetic_order": "antiferromagnetic"}, "notes_on_the_results": {"notes": ["With 2% less and more volume (steps of 0.02 in ln V), and the shape and atoms relaxed, in the same magnetic order, the pressure changes by +4.09 and −3.81 GPa, which is a bulk modulus of 198 GPa. Each 1% of volume changes a by 0.35% and c by 0.30%.", "The integral of the spin density's size, which is 1.46 μB per atom, changes by −3.56% when squeezed and by +3.26% when stretched, so d ln m/d ln V is 1.71."]}, "run_times": {"this_property": ["r²SCAN relaxation in a fixed cell, 5 runs (12 atoms, 600 k-points, spin-polarised): from 25 s (3 steps) to 35 s (4 steps) on 16 vCPUs, summing to 2.5 min."]}}